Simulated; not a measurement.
{"formula": "Ca5In2As", "space_group": "I4/mcm", "property": "electric field gradients and quadrupole couplings", "method": {"name": "r²SCAN", "program": "dft", "known_error": "In our tests on 74 crystals, none a known magnet or with a U, 83 quadrupole couplings lay typically 10% from the measured ones, but small ones can be far off, and in four salts with nearly degenerate d orbitals Fe's Mössbauer splittings were mostly 1.6 to 3 times too large."}, "notes": ["The gradients are for atoms at rest. Vzz is the tensor's principal value of largest size. A coupling is the size of eQVzz/h, for the isotope's tabulated quadrupole moment Q (Stone, IAEA, INDC(NDS)-0833, 2021). A site's number counts its element's sites in the structure's order.", "Spin–orbit coupling is left out, which can move the gradients at and beside In. In our tests it moved some heavy elements' by next to nothing, and Bi's in Bi₂Se₃ by over half.", "The gradients are those of the magnetic state, whose order, uneven filling of the orbitals or slight distortion can give a site a gradient or an asymmetry that the structure's symmetry forbids. Where it makes a site's atoms differ, the largest is given. An NQR line leaves out the hyperfine field of that order, which would split it."], "caution": "Some of these results are doubtful; see the notes after them.", "structure": {"cell": {"a": 7.864, "c": 15.659}, "sites": [["Ca", "4c", 0, 0, 0], ["Ca", "16l", 0.1703, 0.6703, 0.1526], ["In", "8h", 0.3719, 0.8719, 0], ["As", "4a", 0, 0, 0.25]], "relaxed_in": "r²SCAN", "starting_structure": "a guess, made by putting other elements into a known structure and scaling its cell"}, "values": {"sites": {"Ca1": {"Vzz_1e21_V_per_m2": 3.42, "asymmetry": 0.0, "isotope": "43Ca", "quadrupole_coupling_size_MHz": 3.38, "highest_NQR_line_MHz": 0.723}, "Ca2": {"Vzz_1e21_V_per_m2": 0.65, "asymmetry": 0.58, "isotope": "43Ca", "quadrupole_coupling_size_MHz": 0.639, "highest_NQR_line_MHz": 0.132}, "In": {"Vzz_1e21_V_per_m2": -15.4, "asymmetry": 0.28, "isotope": "115In", "quadrupole_coupling_size_MHz": 287, "highest_NQR_line_MHz": 47.5}, "As": {"Vzz_1e21_V_per_m2": 1.44, "asymmetry": 0.0, "Vzz_axis": "along c", "isotope": "75As", "quadrupole_coupling_size_MHz": 10.8, "highest_NQR_line_MHz": 5.42}}}, "ground_state": {"method": "r²SCAN", "program": "dft", "energy_above_hull_meV_per_atom": 127, "magnetic_order": "antiferromagnetic"}, "notes_on_the_results": {"notes": ["By Löwdin's projections, As's p orbital along the axis of Vzz holds 1.41 electrons, and the two across it 1.42 each on average. These counts move charge from anions to cations, so they compare only between sites with like neighbours, and to about 0.03 electron. In our tests an imbalance of under 0.2 electron followed the gradient poorly.", "At Ca1, Ca2 and In, a coarser mesh of k-points may change the gradient by up to a quarter, or by 0.04 × 10²¹ V/m² where it is small.", "The remaining notes are on the crystal's structure and ground state.", "Only some starts reach its moments, and DFT often gives such a metal moments that the real one lacks, so this one's may not be real."]}, "run_times": {"this_property": ["r²SCAN single point with electric field gradients, 2 runs (16 atoms, spin-polarised): 81 s (200 k-points) and 3.1 min (392 k-points) on 16 vCPUs (Intel Xeon).", "r²SCAN single point (16 atoms, 200 k-points, spin-polarised): 2.2 min on 16 vCPUs (Intel Xeon).", "Together these used 1.8 vCPU-hours."]}}